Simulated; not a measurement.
{"formula": "C6H4B2O4", "space_group": "Pbca", "property": "electric field gradients and quadrupole couplings", "method": {"name": "r²SCAN+rVV10", "program": "dft", "known_error": "In our tests on 74 crystals, 83 quadrupole couplings of various elements lay typically 10% from the measured ones, and within 25% four times in five, though small ones can be far off."}, "notes": ["The gradients are for atoms at rest. Vzz is the tensor's principal value of largest size. A coupling is the size of eQVzz/h, for the isotope's tabulated quadrupole moment Q (Stone, IAEA, INDC(NDS)-0833, 2021). A site's number counts its element's sites in the structure's order.", "Our tests had no ²H. Where water or a CH₃, NH₃ or NH₄ group turns, a measured coupling is an average, and can be far smaller.", "The remaining notes are on the crystal's structure and ground state.", "In a crystal of molecules, the gap in r²SCAN+rVV10 was typically 35 to 45% narrower than by G₀W₀ in our tests."], "caution": "Some of these results are doubtful; see the notes after them.", "structure": {"cell": {"a": 5.165, "b": 11.836, "c": 10.325}, "sites": [["C", "8c", 0.0384, 0.0768, 0.0946], ["C", "8c", 0.1653, 0.5883, 0.493], ["C", "8c", 0.2135, 0.5118, 0.5917], ["H", "8c", 0.1273, 0.0199, 0.6591], ["H", "8c", 0.2174, 0.6756, 0.819], ["B", "8c", 0.1684, 0.7346, 0.3623], ["O", "8c", 0.0354, 0.1669, 0.1785], ["O", "8c", 0.2017, 0.1861, 0.4657]], "relaxed_in": "r²SCAN+rVV10", "starting_structure": "a measured one from the Crystallography Open Database"}, "values": {"sites": {"C1": {"Vzz_1e21_V_per_m2": -2.92, "asymmetry": 0.93}, "C2": {"Vzz_1e21_V_per_m2": -2.89, "asymmetry": 0.93}, "C3": {"Vzz_1e21_V_per_m2": 1.51, "asymmetry": 0.22}, "H1": {"Vzz_1e21_V_per_m2": 2.92, "asymmetry": 0.06, "isotope": "2H", "quadrupole_coupling_size_MHz": 0.202, "highest_NQR_line_MHz": 0.155}, "H2": {"Vzz_1e21_V_per_m2": 2.05, "asymmetry": 0.01, "isotope": "2H", "quadrupole_coupling_size_MHz": 0.142, "highest_NQR_line_MHz": 0.107}, "B": {"Vzz_1e21_V_per_m2": 3.01, "asymmetry": 0.73, "Vzz_axis": "at 89° to the line to its nearest atom, an H", "isotope": "11B", "quadrupole_coupling_size_MHz": 2.96, "highest_NQR_line_MHz": 1.6}, "O1": {"Vzz_1e21_V_per_m2": 13.4, "asymmetry": 0.1, "isotope": "17O", "quadrupole_coupling_size_MHz": 8.31, "highest_NQR_line_MHz": 2.49}, "O2": {"Vzz_1e21_V_per_m2": 13.4, "asymmetry": 0.04, "isotope": "17O", "quadrupole_coupling_size_MHz": 8.28, "highest_NQR_line_MHz": 2.48}}}, "ground_state": {"method": "r²SCAN+rVV10", "program": "dft", "energy_above_hull_meV_per_atom": 430, "magnetic_order": "none"}, "notes_on_the_results": {"notes": ["By Löwdin's projections, B's p orbital along the axis of Vzz holds 0.44 electrons, and the two across it 0.69 each on average. These counts move charge from anions to cations, so they compare only between sites with like neighbours, and to about 0.03 electron. In our tests such counts followed large changes of a gradient, but not always those of about 10%.", "Where the asymmetry is near 1, Vzz's sign and axis say little.", "The remaining notes are on the crystal's structure and ground state.", "Its volume ends 6% smaller than in the measured structure from which it began. The calculation leaves out thermal and zero-point expansion."]}, "run_times": {"this_property": ["r²SCAN+rVV10 single point with electric field gradients (64 atoms, 72 k-points): 21 s on 16 vCPUs (Intel Xeon).", "r²SCAN+rVV10 single point (64 atoms, 72 k-points): 26 s on 16 vCPUs (AMD EPYC).", "Together these used 13 vCPU-minutes."]}}